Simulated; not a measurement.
{"film": "amorphous Nb₂O₅", "guest": "Ag", "method": "Plane-wave PAW DFT in our DFT code, at Γ, in fixed periodic cells with one added atom of the guest. Many starts were proposed by a learned potential, and r²SCAN found every structure here, with a cutoff of 330 eV, coarse grids and a held total spin. Energies are single points at those structures, with a free spin and the program's search for lower electronic states, in r²SCAN, r²SCAN+rVV10 and PBEsol at 570 eV, and in HSE06 and DD-PBE0 at 510 eV. (The cutoffs are smooth, and the program's warnings quote their upper ends, 10% higher.) Another method may prefer another site, spin or path than r²SCAN's. DD-PBE0 is PBE0 with 1/ε∞ of exact exchange, here 0.21. A full shell with a wide gap was tested for a magnetic state only in r²SCAN. There is no spin–orbit coupling, and no thermal or zero-point term. A cell's highest filled and lowest empty Kohn–Sham levels are given where they lie at the guest, shifted for its images, which can put them outside the gap.", "cells": "The film is modelled by 6 periodic cells, with no surface, which were chosen from 8 for a low energy and a wide gap. First the learned potential PET-MAD-S 1.6 quenched them from the melt at a median rate of about 60 K/ps, with springs to keep hot anions from pairing. r²SCAN, in an earlier build of our DFT code, then aged each by keeping whichever of over 100 local disturbances lowered it, and r²SCAN+rVV10 relaxed it to zero stress. This record uses 2 of them.", "check_against_measurements": "We found no measured energy of solution or charge level to check these against. Ten ions' bonds in silica, two silicate glasses and As₂Se₃ were a mean of 3.7% from those in X-ray absorption, and mostly too long, which missed our mark of 3%. The measured ions have compensating charges nearby, which these lack, and six are in a glass of another composition.", "known_errors": "Cells scatter by a median 0.14 eV, and in 10 trials another seed's first search moved the stablest energy by a mean of 0.15 eV (each about 6% of a typical one), and at worst by 0.65 eV. In cells four times as large, 9 energies at charge +1 moved by a mean of 0.02 eV (about 1%), 16 at +2 by 0.10 eV (2%), and 10 at higher charges by 0.25 eV (5%), and at worst by 0.53 eV. About a tenth of charged sites have a potential that is centred away from the guest, and can be further off. VASP's r²SCAN, at the same structures, differed from 21 energies of solution by a mean of 0.04 eV (1.5%). A search twice as hard found a site over 0.1 eV lower for 16 of 81 charges, and ended that much higher for 3. Real films have rarer and deeper sites, and other defects, than a few small cells do, and their density may differ.", "film_alone": {"atoms_in_a_cell": {"Nb": 30, "O": 75}, "density_g_per_cm3": 4.68, "r²SCAN_permittivity_at_Γ_as_a_median_of_three_cells": {"static": 28.26, "optical": 4.8}, "gap_at_Γ_eV": {"r²SCAN": 3.12, "r²SCAN+rVV10": 3.12, "PBEsol": 2.72, "HSE06": 4.12, "DD-PBE0": 4.53}}, "definitions": "An energy of solution is that of moving one atom from its own crystal (fcc Ag, relaxed in each semilocal method on a dense mesh), or from the vacuum, to the lowest site found in a cell. Any electrons go to or from the middle of that method's gap. A real contact sets another Fermi level, and each eV higher adds the charge × 1 eV, so a negative energy needn't mean that the metal dissolves. A charge is the whole cell's, and needn't be the guest's oxidation state. Its images are corrected by Kumagai and Oba's scheme. Charges from −1 to +2 were tried. A learned potential relaxed over 100 starts in a cell, in its voids and its bonds, and at each charge r²SCAN relaxed the lowest few and some others. In cell 1 r²SCAN also started from low sites found there for Ru, Au and Rh. In cell 2 r²SCAN also started from low sites found there for W, Ir and Mo. The guest replaces no atom, so a slow reaction with the film could end lower. A charge has values only if r²SCAN leaves no loose electron, hole or spin in the film in at least half of the cells, though the film's own bonds may take up or give a pair of electrons. A level under 0 or over the gap lies in a band. Two of the film's atoms count as bonded up to 0.33 Å over their covalent radii's sum, unless both are Si, Ge, B or P and they share two or more N, O or C neighbours. A bond is listed as broken or made only if their distance also changes by over 0.5 Å, and a metal's contacts with metals, Si or Ge aren't listed.", "stablest_charge_at_mid-gap": {"r²SCAN": "+1", "r²SCAN+rVV10": "+1", "PBEsol": "+1", "HSE06": "+1", "DD-PBE0": "+1"}, "its_mean_energy_of_solution_eV": {"from_its_crystal": {"r²SCAN": -0.31, "r²SCAN+rVV10": -0.41, "PBEsol": 0.16}, "from_the_free_atom": {"r²SCAN": -3.18, "r²SCAN+rVV10": -3.59, "PBEsol": -2.93, "HSE06": -2.77, "DD-PBE0": -2.73}}, "references'_moments_μB": {"the_free_atom": 1.0}, "mean_charge_levels_over_the_valence_edge_eV": {"r²SCAN": {"+2/+1": 0.79}, "r²SCAN+rVV10": {"+2/+1": 0.82}, "PBEsol": {"+2/+1": 0.72}, "HSE06": {"+2/+1": 1.2}, "DD-PBE0": {"+2/+1": 1.42}}, "methods_agree_on": {"the_stablest_charge": true, "the_sign_from_its_crystal": false, "the_sign_from_the_free_atom": true}, "by_charge": {"+1": {"mean_from_its_crystal_eV": {"r²SCAN": -0.31, "r²SCAN+rVV10": -0.41, "PBEsol": 0.16}, "mean_from_the_free_atom_eV": {"r²SCAN": -3.18, "r²SCAN+rVV10": -3.59, "PBEsol": -2.93, "HSE06": -2.77, "DD-PBE0": -2.73}, "r²SCAN_lowest_sites": {"cell 1": {"from_its_crystal_eV": -0.41, "charge_correction_in_that_eV": 0.02, "film's_bonds_changed": {"broken": {"Nb–O": 1}}, "neighbours_Å": "O 2.28, O 2.31, O 2.35, O 2.45, O 2.71", "guest's_Bader_charge_e": 0.77, "cell's_moment_μB": 0, "highest_filled_level": {"over_the_film's_valence_edge_eV": 0.92, "share_on_the_guest": 0.58}, "atoms_within_3.6_Å_of_the_guest_xyz": "O 0.48 1.97 -1.04; O 1.13 -0.57 -1.94; O -0.80 0.67 2.10; O -1.64 -1.58 0.89; O 1.60 -1.24 1.80; O -0.85 -2.50 -1.68; O 2.37 1.82 1.17; O 2.89 -1.57 -0.09; Nb -2.42 -0.46 2.18; Nb 3.10 -0.06 1.18; O -3.12 0.97 0.72; O 0.41 -3.36 0.47; O 3.38 0.74 -0.65; Nb 2.44 2.52 -0.80"}, "cell 2": {"from_its_crystal_eV": -0.2, "charge_correction_in_that_eV": 0.02, "film's_bonds_changed": "none", "neighbours_Å": "O 2.29, O 2.32, O 2.37", "guest's_Bader_charge_e": 0.75, "cell's_moment_μB": 0, "highest_filled_level": {"over_the_film's_valence_edge_eV": 0.17, "share_on_the_guest": 0.53}, "atoms_within_3.6_Å_of_the_guest_xyz": "O 0.27 -2.16 0.72; O -1.14 1.43 1.43; O -1.73 -0.33 -1.59; O 0.59 1.26 -2.39; O -1.61 -1.11 2.00; O 1.44 2.45 0.96; O -0.76 3.02 -0.94; Nb -0.44 3.16 1.05; Nb -0.53 -0.32 -3.32; Nb 1.83 -2.44 1.60; O 2.96 -1.86 0.06; O 1.94 -1.01 2.79; Nb -1.62 0.50 3.15"}}}, "+2": {"mean_from_its_crystal_eV": {"r²SCAN+rVV10": 0.33, "PBEsol": 0.8}, "mean_from_the_free_atom_eV": {"r²SCAN+rVV10": -2.84, "PBEsol": -2.29, "HSE06": -1.91, "DD-PBE0": -1.88}, "r²SCAN_lowest_sites": {"cell 1": {"from_its_crystal_eV": 0.2, "charge_correction_in_that_eV": 0.14, "film's_bonds_changed": {"broken": {"Nb–O": 1}}, "neighbours_Å": "O 2.12, O 2.14, O 2.20, O 2.28", "guest's_Bader_charge_e": 1.08, "cell's_moment_μB": 1.0, "guest's_Hirshfeld_moment_μB": 0.44, "highest_filled_level": {"over_the_film's_valence_edge_eV": 0.14, "share_on_the_guest": 0.31}, "lowest_empty_level": {"over_the_film's_valence_edge_eV": 1.04, "share_on_the_guest": 0.43}, "atoms_within_3.6_Å_of_the_guest_xyz": "O 0.56 1.83 -0.89; O 1.10 -0.74 -1.68; O -0.66 0.63 2.00; O -1.43 -1.55 0.87; O 1.74 -1.32 1.89; O -0.87 -2.63 -1.64; O -3.02 0.90 0.75; Nb -2.31 -0.53 2.25; O 2.48 1.75 1.27; O 3.01 -1.62 -0.02; Nb 3.23 -0.13 1.30; O 0.52 -3.42 0.52; O -1.24 3.09 1.22"}, "cell 2": {"charge_correction_in_that_eV": 0.07, "film's_bonds_changed": {"made": {"Nb–O": 1}}, "neighbours_Å": "O 2.09, O 2.13, O 2.16, O 2.20", "guest's_Bader_charge_e": 1.04, "cell's_moment_μB": 1.0, "guest's_Hirshfeld_moment_μB": 0.43, "highest_filled_level": {"over_the_film's_valence_edge_eV": 0.43, "share_on_the_guest": 0.33}, "lowest_empty_level": {"over_the_film's_valence_edge_eV": 1.38, "share_on_the_guest": 0.41}, "atoms_within_3.6_Å_of_the_guest_xyz": "O -0.32 -0.09 -2.06; O 0.43 0.49 2.03; O 0.48 2.07 -0.38; O -0.08 -2.17 -0.38; O -2.71 0.50 -0.95; Nb 0.25 2.54 1.53; O 2.94 -0.26 1.11; O 2.10 1.09 -2.13; O 0.87 -2.24 2.16; O -1.66 2.40 1.42; Nb 0.16 -2.19 -2.40; Nb 1.89 -0.67 2.66; O 2.28 2.31 1.26; Nb 2.56 2.33 -0.75"}}}}, "charges_with_no_value": {"−1": "In r²SCAN an electron lies in the film, away from the guest, in most or all of the cells.", "0": "In r²SCAN an electron lies in the film, away from the guest, in most or all of the cells."}, "run_times": ["the guest's starting places, by geometry alone, 2 runs: 5 s each on 4 vCPUs (AMD EPYC 9755).", "relaxations with a learned potential, and not DFT, 16 runs (106 atoms): 5 to 17 s each on one shared H100.", "relaxations at each charge, in r²SCAN at the searches' cutoff, in our DFT code, 2 runs (106 atoms): 70 to 84 s each on one H100.", "relaxations at each charge, in r²SCAN at the searches' cutoff, in our DFT code, 4 runs (106 atoms): 269 to 762 s each on 4 vCPUs (AMD EPYC 9755).", "single points in r²SCAN, then r²SCAN+rVV10, then PBEsol, with the search for lower states, in our DFT code, 6 runs (105 to 106 atoms): 90 to 227 s each on 8 vCPUs (AMD EPYC, AMD EPYC 9755, Intel Xeon).", "single points in HSE06, then DD-PBE0, with the search for lower states, in our DFT code, 2 runs (105 atoms): 14 to 19 s each on one H200.", "relaxations of the film with the guest taken out, in r²SCAN at the searches' cutoff, in our DFT code, 4 runs (105 atoms): 143 to 493 s each on 4 vCPUs (AMD EPYC 9755).", "single points in HSE06, then DD-PBE0, with the search for lower states, in our DFT code, 4 runs (106 atoms): 18 to 42 s each on one H100.", "single points in r²SCAN, with the search for lower states, in our DFT code, 2 runs (105 atoms): 75 to 91 s each on 8 vCPUs (AMD EPYC 9755).", "the free atom in r²SCAN, in our DFT code (1 atoms): 19 s on 8 vCPUs (AMD EPYC).", "the free atom in r²SCAN+rVV10, in our DFT code (1 atoms): 20 s on 8 vCPUs (AMD EPYC).", "the free atom in PBEsol, in our DFT code (1 atoms): 10 s on 8 vCPUs (AMD EPYC).", "the free atom in HSE06, in our DFT code (1 atoms): 25 s on 8 vCPUs (AMD EPYC).", "the free atom in DD-PBE0, in our DFT code (1 atoms): 36 s on 8 vCPUs (AMD EPYC 9755).", "the guest's own crystal, relaxed in r²SCAN, in our DFT code (1 atoms): 9 s on 8 vCPUs (AMD EPYC).", "the guest's own crystal, relaxed in r²SCAN+rVV10, in our DFT code (1 atoms): 10 s on 8 vCPUs (AMD EPYC).", "the guest's own crystal, relaxed in PBEsol, in our DFT code (1 atoms): 7 s on 8 vCPUs (AMD EPYC)."]}